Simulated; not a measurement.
{"formula": "Ba2HfZrS6", "space_group": "Fm-3m", "property": "relaxed structure and formation energy", "method": {"name": "r²SCAN+rVV10", "program": "dft", "known_error": "On compounds with a large volume per atom in our tests, it missed measured formation enthalpies by 0.06 eV per atom and volumes by 1.7% on average. Its competing phases and elements may have used any of our builds. Put on one zero, their energies agreed within 0.13 meV per atom in nine of ten, but about one magnetic run in fifty ended in another state."}, "notes": ["The values with spin–orbit coupling rest on a further run, with no atom moved. All the others leave it out.", "The hull is built from a list of measured and predicted phases of these elements, in the same method. Most of those were relaxed by a learned potential and then loosely by DFT, which in a few left the potential's cell as it was.", "In our tests the cohesive energies of 22 transition metals missed by 0.4 eV per atom on average, and a compound carries its elements' errors in proportion.", "Our list of phases has no other structure of this formula, so none was compared."], "caution": "Some of these results are doubtful; see the notes after them.", "structure": {"cell": {"a": 9.99}, "sites": [["Ba", "8c", 0.25, 0.25, 0.25], ["Hf", "4a", 0, 0, 0], ["Zr", "4b", 0.5, 0.5, 0.5], ["S", "24e", 0.249, 0, 0]], "relaxed_in": "r²SCAN+rVV10", "before_relaxation": {"source": "a calculated one from the Alexandria database", "space_group": "Fm-3m", "cell": {"a": 10.07}, "sites": [["Ba", "8c", 0.25, 0.25, 0.25], ["Hf", "4a", 0, 0, 0], ["Zr", "4b", 0.5, 0.5, 0.5], ["S", "24e", 0.2487, 0, 0]]}}, "values": {"formation_energy_eV_per_atom": -2.131, "energy_above_hull_meV_per_atom": 32, "cohesive_energy_eV_per_atom": 5.69, "band_gap_eV": 0.86, "gap_is_direct": true, "least_direct_gap_eV": 0.86, "density_g_per_cm3": 4.91, "volume_Å3_per_atom": 24.92, "magnetic_order": "none", "formation_energy_with_spin_orbit_eV_per_atom": -2.13, "band_gap_with_spin_orbit_eV": 0.8, "least_direct_gap_with_spin_orbit_eV": 0.8, "dimensions_of_bonding": 3, "is_polar": false, "nearest_neighbours_Å": {"Hf–S": 2.49, "Zr–S": 2.51, "Ba–S": 3.53}, "neighbours": {"Ba": "12 S at 3.53 Å [BaS₁₂ cuboctahedron]", "Hf": "6 S at 2.49 Å [HfS₆ octahedron]", "Zr": "6 S at 2.51 Å [ZrS₆ octahedron]", "S": "1 Hf at 2.49 Å, 1 Zr at 2.51 Å (Hf–S–Zr 180°) and 4 Ba at 3.53 Å"}, "lowest_mixture_of_other_formulas": [{"formula": "BaHfS3", "space_group": "Pnma", "share_of_atoms": 0.5, "formation_energy_eV_per_atom": -2.164, "structure_is_from": "the Materials Project"}, {"formula": "BaZrS3", "space_group": "Pnma", "share_of_atoms": 0.5, "formation_energy_eV_per_atom": -2.162, "structure_is_from": "the Materials Project"}], "energy_above_that_mixture_meV_per_atom": 32}, "notes_on_the_results": {"notes": ["A learned potential took the relaxation's first steps, and DFT finished it. Its relaxation looked for no distortion of lower symmetry, except any that an order of spins or orbitals brings. A separate calculation of its harmonic phonons, in the same method, gave an imaginary mode. That may mean that the crystal would distort at 0 K. These values are for the structure as given.", "Through its 12 S, Ba shares faces with 6 Ba, 4 Hf and 4 Zr, and corners with 12 Ba. Through its 6 S, Hf shares faces with 8 Ba, and corners with 6 Zr. Through its 6 S, Zr shares faces with 8 Ba, and corners with 6 Hf.", "The formation energy is relative to bcc Ba, hcp Hf, ω-Zr (lower in r²SCAN+rVV10 than its usual form) and orthorhombic S₈.", "No moments survive from a start with parallel spins.", "The band gap is direct, at Γ.", "At its size, the gap in r²SCAN+rVV10 is typically 20 to 40% too narrow, by our tests, and can be under half the real one."]}, "run_times": {"relaxation_and_ground_state": ["The learned potential PET-MAD, first guess at the structure, which DFT may not use (10 atoms): 14 s on 4 vCPUs (AMD EPYC).", "r²SCAN+rVV10 single point, 3 runs (10 atoms): from 7 s (4×4×4 k-mesh) to 13 s (4×4×4 k-mesh, spin-polarised) on 4 vCPUs (AMD EPYC), summing to 30 s.", "r²SCAN+rVV10 relaxation (10 atoms, 4×4×4 k-mesh, 5 steps): 12 s on 4 vCPUs (AMD EPYC).", "r²SCAN+rVV10 single point with band energies, 2 runs (10 atoms, 5×5×5 k-mesh): 9 s (bands at 2 k-points) and 12 s (bands at 29 k-points) on 4 vCPUs (AMD EPYC).", "r²SCAN+rVV10+SOC single point with band energies (10 atoms, 4×4×4 k-mesh, bands at 5 k-points): 8 s on 16 vCPUs (AMD EPYC).", "Together these used 7.3 vCPU-minutes."]}}